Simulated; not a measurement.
{"formula": "Sr2Ga2SiO7", "space_group": "P2_1", "property": "electric field gradients and quadrupole couplings", "method": {"name": "r²SCAN", "program": "dft", "known_error": "In our tests on 74 crystals, 83 quadrupole couplings of various elements lay typically 10% from the measured ones, and within 25% four times in five, though small ones can be far off."}, "notes": ["The gradients are for atoms at rest. Vzz is the tensor's principal value of largest size. A coupling is the size of eQVzz/h, for the isotope's tabulated quadrupole moment Q (Stone, IAEA, INDC(NDS)-0833, 2021). A site's number counts its element's sites in the structure's order.", "The remaining notes are on the crystal's structure and ground state.", "The gap in r²SCAN is typically 20 to 30% too narrow, by our tests."], "caution": "Some of these results are doubtful; see the notes after them.", "values": {"sites": {"Sr1": {"Vzz_1e21_V_per_m2": -4.91, "asymmetry": 0.54, "isotope": "87Sr", "quadrupole_coupling_size_MHz": 36.2, "highest_NQR_line_MHz": 5.9}, "Sr2": {"Vzz_1e21_V_per_m2": -8.28, "asymmetry": 0.24, "isotope": "87Sr", "quadrupole_coupling_size_MHz": 61.1, "highest_NQR_line_MHz": 10.1}, "Ga1": {"Vzz_1e21_V_per_m2": -8.24, "asymmetry": 0.58, "Vzz_axis": "towards a neighbouring O", "isotope": "69Ga", "quadrupole_coupling_size_MHz": 34.1, "highest_NQR_line_MHz": 18.0}, "Ga2": {"Vzz_1e21_V_per_m2": 5.33, "asymmetry": 0.4, "Vzz_axis": "at 76° to its shortest bond (to O)", "isotope": "69Ga", "quadrupole_coupling_size_MHz": 22.1, "highest_NQR_line_MHz": 11.3}, "Si": {"Vzz_1e21_V_per_m2": -2.78, "asymmetry": 0.11}, "O1": {"Vzz_1e21_V_per_m2": 7.32, "asymmetry": 0.09, "isotope": "17O", "quadrupole_coupling_size_MHz": 4.53, "highest_NQR_line_MHz": 1.36}, "O2": {"Vzz_1e21_V_per_m2": 4.24, "asymmetry": 0.01, "isotope": "17O", "quadrupole_coupling_size_MHz": 2.62, "highest_NQR_line_MHz": 0.787}, "O3": {"Vzz_1e21_V_per_m2": 6.09, "asymmetry": 0.94, "isotope": "17O", "quadrupole_coupling_size_MHz": 3.77, "highest_NQR_line_MHz": 1.01}, "O4": {"Vzz_1e21_V_per_m2": 6.31, "asymmetry": 0.93, "isotope": "17O", "quadrupole_coupling_size_MHz": 3.9, "highest_NQR_line_MHz": 1.04}, "O5": {"Vzz_1e21_V_per_m2": 5.93, "asymmetry": 0.73, "isotope": "17O", "quadrupole_coupling_size_MHz": 3.67, "highest_NQR_line_MHz": 1.01}, "O6": {"Vzz_1e21_V_per_m2": 6.1, "asymmetry": 0.69, "isotope": "17O", "quadrupole_coupling_size_MHz": 3.78, "highest_NQR_line_MHz": 1.05}, "O7": {"Vzz_1e21_V_per_m2": 5.66, "asymmetry": 0.53, "isotope": "17O", "quadrupole_coupling_size_MHz": 3.5, "highest_NQR_line_MHz": 1.0}}}, "structure": {"cell": {"a": 5.315, "b": 7.971, "c": 7.98, "beta": 90.33}, "sites": [["Sr", "2a", -0.0002, 0, 0.4043], ["Sr", "2a", 0.0168, 0.3218, 0.0779], ["Ga", "2a", 0.4714, 0.5239, 0.893], ["Ga", "2a", 0.4982, 0.6654, 0.2556], ["Si", "2a", 0.4515, 0.8078, 0.6088], ["O", "2a", 0.194, 0.0238, 0.1134], ["O", "2a", 0.2477, 0.3069, 0.3954], ["O", "2a", 0.2985, 0.3342, 0.8189], ["O", "2a", 0.3015, 0.5823, 0.087], ["O", "2a", 0.3097, 0.7487, 0.433], ["O", "2a", 0.3195, 0.9904, 0.6499], ["O", "2a", 0.3288, 0.6826, 0.7486]], "relaxed_in": "r²SCAN", "starting_structure": "a guess, made by putting other elements into another crystal's structure, and relaxing or resizing it with learned potentials"}, "ground_state": {"method": "r²SCAN", "program": "dft", "energy_above_hull_meV_per_atom": 0, "magnetic_order": "none"}, "notes_on_the_results": {"notes": ["By Löwdin's projections, Ga1's p orbital along the axis of Vzz holds 0.46 electrons, and the two across it 0.43 each on average; Ga2's p orbital along the axis of Vzz holds 0.40 electrons, and the two across it 0.43 each on average. These counts move charge from anions to cations, so they compare only between sites with like neighbours, and to about 0.03 electron. In our tests an imbalance of under 0.2 electron followed the gradient poorly.", "Where the asymmetry is near 1, Vzz's sign and axis say little."]}, "run_times": {"this_property": ["r²SCAN single point with electric field gradients (24 atoms, 126 k-points): 19 s on 16 vCPUs (AMD EPYC).", "r²SCAN single point (24 atoms, 126 k-points): 28 s on 16 vCPUs (AMD EPYC).", "Together these used 13 vCPU-minutes."]}}